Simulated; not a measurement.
{"formula": "ZnS", "space_group": "P6_3mc", "property": "relaxed structure and formation energy", "method": {"name": "r²SCAN", "program": "dft", "known_error": "On compounds other than oxides and halides in our tests, it missed measured formation enthalpies by 0.06 eV per atom and volumes by 1.6% on average. Its competing phases and elements may have used one too. Put on one zero, their energies agreed within 0.13 meV per atom in nine of ten, but about one magnetic run in fifty ended in another state."}, "notes": ["A learned potential took the relaxation's first steps, and DFT finished it. No distortion of lower symmetry was looked for, except any that an order of spins or orbitals brings, so the crystal may be unstable against one.", "The hull is built from a list of measured and predicted phases of these elements, in the same method. Most of those were relaxed by a learned potential and then loosely by DFT, which in a few left the potential's cell as it was.", "A label such as Zn1 counts that element's sites, in the structure's order.", "The formation energy is relative to hcp Zn and orthorhombic S₈.", "The gap in r²SCAN is typically 20 to 30% too narrow, by our tests."], "structure": {"cell": {"a": 3.811, "c": 49.799}, "sites": [["Zn", "2a", 0, 0, 0], ["Zn", "2a", 0, 0, 0.1252], ["Zn", "2a", 0, 0, 0.3126], ["Zn", "2b", "1/3", "2/3", 0.0626], ["Zn", "2b", "1/3", "2/3", 0.2501], ["Zn", "2b", "1/3", "2/3", 0.4375], ["Zn", "2b", "1/3", "2/3", 0.6876], ["Zn", "2b", "1/3", "2/3", 0.875], ["S", "2a", 0, 0, 0.0469], ["S", "2a", 0, 0, 0.172], ["S", "2a", 0, 0, 0.3594], ["S", "2b", "1/3", "2/3", 0.1095], ["S", "2b", "1/3", "2/3", 0.297], ["S", "2b", "1/3", "2/3", 0.4844], ["S", "2b", "1/3", "2/3", 0.7345], ["S", "2b", "1/3", "2/3", 0.9219]], "relaxed_in": "r²SCAN", "before_relaxation": {"source": "a measured one from the Crystallography Open Database", "space_group": "P6_3mc", "cell": {"a": 3.82, "c": 50.08}, "sites": [["Zn", "2a", 0, 0, 0], ["Zn", "2a", 0, 0, 0.125], ["Zn", "2a", 0, 0, 0.3125], ["Zn", "2b", "1/3", "2/3", 0.0625], ["Zn", "2b", "1/3", "2/3", 0.25], ["Zn", "2b", "1/3", "2/3", 0.4375], ["Zn", "2b", "1/3", "2/3", 0.6875], ["Zn", "2b", "1/3", "2/3", 0.875], ["S", "2a", 0, 0, 0.0469], ["S", "2a", 0, 0, 0.1719], ["S", "2a", 0, 0, 0.3594], ["S", "2b", "1/3", "2/3", 0.1094], ["S", "2b", "1/3", "2/3", 0.2969], ["S", "2b", "1/3", "2/3", 0.4844], ["S", "2b", "1/3", "2/3", 0.7344], ["S", "2b", "1/3", "2/3", 0.9219]]}}, "values": {"formation_energy_eV_per_atom": -0.981, "energy_above_hull_meV_per_atom": 0, "cohesive_energy_eV_per_atom": 3.19, "band_gap_eV": 2.71, "gap_is_direct": true, "least_direct_gap_eV": 2.71, "density_g_per_cm3": 4.13, "volume_Å3_per_atom": 19.57, "magnetic_order": "none", "dimensions_of_bonding": 3, "is_polar": true, "nearest_neighbours_Å": {"Zn–S": 2.33}, "neighbours": {"Zn1, Zn2, Zn3, Zn4, Zn5, Zn6, Zn7 and Zn8": "4 S at 2.33 to 2.34 Å [ZnS₄ tetrahedron]", "S1, S2, S3, S4, S5, S6, S7 and S8": "4 Zn at 2.33 to 2.34 Å"}, "shortest_distances_of_other_pairs_Å": {"Zn–Zn": 3.81}, "lowest_mixture_of_other_formulas": [{"formula": "ZnS2", "space_group": "Pa-3", "share_of_atoms": 0.75, "formation_energy_eV_per_atom": -0.51, "structure_is_from": "the Materials Project"}, {"formula": "Zn", "share_of_atoms": 0.25}], "energy_above_that_mixture_meV_per_atom": -599}, "measured": ["Measured at an unlisted temperature: a = 3.820 Å and c = 50.080 Å (Mardix et al., Acta Crystallographica 22, 808, 1967; COD 2310812). The relaxed volume is 1.0% smaller. In the measured cell, the relaxed fractional coordinates put every atom within 0.01 Å of its measured place.", "Measured on ZnS (phase not stated): band gap 3.54 eV (298 K).", "Measured on ZnS (sphalerite, F-43m): band gap 3.6 eV (at Γ).", "Measured on ZnS (phase not stated): band gap 3.6 eV (300 K).", "Measured on ZnS (F-43m): band gap 3.7 eV (295 K, optical transmission).", "Measured on ZnS (phase not stated): band gap 3.68 eV (300 K).", "Measured on ZnS (zinc blende, F-43m): band gap 3.7 eV.", "Measured on ZnS (phase not stated): cohesive energy 3.18 eV per atom (heats of formation).", "Measured on ZnS (sphalerite, F-43m): cohesive energy 3.17 eV per atom.", "Measured on ZnS (phase not stated): density 4.079 g/cm³ (300 K).", "Measured on ZnS (wurtzite, P63mc): density 4.087 g/cm³ (298 K, artificial, 0.15% Fe total impurity).", "Measured on ZnS (wurtzite, P63mc): density 4088 kg/m³ (298 K).", "Measured on ZnS (sphalerite, F-43m): formation enthalpy -1.0674 eV/atom (298.15 K).", "Measured on ZnS (F-43m): formation enthalpy -206.1 kJ/mol.", "Measured on ZnS (sphalerite, F-43m): formation enthalpy -206 kJ/mol, or -1.068 eV/atom (298 K).", "Measured: volume 19.78 Å³/atom (16-layer polytype, diffraction)."], "notes_on_the_results": {"notes": ["Through its 4 S, each Zn shares corners with 12 Zn (Zn–S–Zn 109 to 110°).", "Another structure of this formula, a measured one (COD 9000107) in space group F-43m, is level with the crystal, and has nearly the same volume.", "The relaxed crystal is itself among the listed phases, one from the Materials Project, and the Materials Project or the COD lists a sample in its space group.", "No moments survive from a start with parallel spins.", "The band gap is direct, at Γ."]}, "run_times": {"relaxation_and_ground_state": ["The learned potential PET-MAD, first guess at the structure, which DFT may not use (32 atoms): 12 s on 4 vCPUs (AMD EPYC).", "r²SCAN single point, 2 runs (32 atoms): 25 s (36 k-points, spin-polarised) and 44 s (100 k-points) on 4 vCPUs (AMD EPYC).", "r²SCAN relaxation (32 atoms, 36 k-points, 4 steps): 36 s on 4 vCPUs (Intel Xeon Platinum 8488C).", "r²SCAN single point with band energies (32 atoms, 36 k-points, bands at 28 k-points): 13 s on 16 vCPUs (AMD EPYC).", "r²SCAN single point with band energies (32 atoms, 36 k-points, bands at 3 k-points): 25 s on 4 vCPUs (AMD EPYC).", "Together these used 13 vCPU-minutes."]}}